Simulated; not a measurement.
{"formula": "Rb2Pd2Hg", "space_group": "R-3m", "property": "relaxed structure and formation energy", "method": {"name": "r²SCAN+rVV10", "program": "our DFT code", "known_error": "On layered crystals in our tests, it missed measured formation enthalpies by 0.08 eV per atom and volumes by 1.9% on average. Its competing phases and elements may have used any of our builds. Put on one zero, their energies agreed within 0.13 meV per atom in nine of ten, but about one magnetic run in fifty ended in another state."}, "notes": ["The values with spin–orbit coupling rest on a further run, with no atom moved and the spins started along c. All the others leave it out. In our tests on six compounds, our DFT code and VASP differed by 0.01 eV per atom on average in the coupling's effect on the formation energy.", "The hull is built from a list of measured and predicted phases of these elements, in the same method. Most of those were relaxed by a learned potential and then loosely by DFT, which in a few left the potential's cell as it was.", "In our tests the cohesive energies of 22 transition metals missed by 0.4 eV per atom on average, and a compound carries its elements' errors in proportion.", "The states at the Fermi level are averaged over about 0.1 eV.", "The formation energy is relative to bcc Rb, fcc Pd (ferromagnetic in r²SCAN+rVV10, unlike the real metal; the moments lower that metal by about 10 meV per Pd atom) and solid Hg.", "Our list of phases has no other structure of this formula, so none was compared."], "caution": "Some of these results are doubtful; see the notes after them.", "structure": {"cell": {"a": 4.678, "c": 30.668}, "sites": [["Rb", "6c", 0, 0, 0.4238], ["Pd", "6c", 0, 0, 0.3231], ["Hg", "3a", 0, 0, 0]], "relaxed_in": "r²SCAN+rVV10", "before_relaxation": {"source": "a calculated one from the Alexandria database", "space_group": "R-3m", "cell": {"a": 4.77, "c": 30.602}, "sites": [["Rb", "6c", 0, 0, 0.4254], ["Pd", "6c", 0, 0, 0.3234], ["Hg", "3a", 0, 0, 0]]}}, "values": {"formation_energy_eV_per_atom": -0.141, "energy_above_hull_meV_per_atom": 9, "cohesive_energy_eV_per_atom": 2.4, "band_gap_eV": 0.0, "states_at_fermi_level_per_eV_per_atom": 0.42, "unenhanced_sommerfeld_coefficient_mJ_per_K2_per_mol_of_atoms": 1.0, "density_g_per_cm3": 5.01, "volume_Å3_per_atom": 38.75, "magnetic_order": "ferromagnetic", "kind_of_order_is_decided_in_this_method": false, "net_moment_μB_per_formula_unit": 0.16, "formation_energy_with_spin_orbit_eV_per_atom": -0.155, "band_gap_with_spin_orbit_eV": 0.0, "states_at_fermi_level_with_spin_orbit_per_eV_per_atom": 0.43, "dimensions_of_bonding": 2, "is_polar": false, "nearest_neighbours_Å": {"Pd–Hg": 2.72, "Rb–Pd": 3.09}, "neighbours": {"Rb": "4 Pd (1 at 3.09 and 3 at 3.65 Å)", "Pd": "3 Hg at 2.72 Å, 3 Pd at 2.77 Å and 4 Rb (1 at 3.09 and 3 at 3.65 Å)", "Hg": "6 Pd at 2.72 Å"}, "shortest_distances_of_other_pairs_Å": {"Rb–Hg": 3.87}, "lowest_mixture_of_other_formulas": [{"formula": "Pd3Hg", "space_group": "I4/mmm", "share_of_atoms": 0.4, "formation_energy_eV_per_atom": -0.191, "structure_is_from": "the Materials Project"}, {"formula": "Rb", "share_of_atoms": 0.325}, {"formula": "Rb3Pd4Hg4", "space_group": "I-43m", "share_of_atoms": 0.275, "formation_energy_eV_per_atom": -0.269, "structure_is_from": "OQMD"}], "energy_above_that_mixture_meV_per_atom": 9}, "notes_on_the_results": {"notes": ["DFT reaches this structure both by itself and after a learned potential has taken the relaxation's first steps. No distortion of lower symmetry was looked for, except any that an order of spins or orbitals brings, so the crystal may be unstable against one.", "The strongest bonds, judged by their lengths, form layers, and the shortest contact between those is Rb–Rb at 4.68 Å.", "The relaxed crystal is itself among the listed phases, one from Alexandria.", "The magnetic order is undecided, since a rougher run with opposed spins, which are slight within the atomic spheres, ended near or below parallel spins and wasn't followed up. DFT often gives a metal weak moments that the real one lacks, so this one's may not be real."]}, "run_times": {"relaxation_and_ground_state": ["The learned potential PET-MAD, first guess at the structure, which DFT may not use (5 atoms): 12 s on 4 vCPUs (Intel Xeon).", "Our DFT code, r²SCAN+rVV10 single point, 7 runs (5 atoms): from 7 s (242 k-points, light settings) to 26 s (242 k-points, spin-polarised, light settings) on 4 vCPUs, summing to 82 s.", "Our DFT code, r²SCAN+rVV10 single point, 3 runs (10 atoms, spin-polarised, light settings): from 9 s (121 k-points) to 27 s (128 k-points) on 16 vCPUs, summing to 46 s.", "Our DFT code, r²SCAN+rVV10 relaxation, 3 runs (5 atoms): from 6 s (100 k-points, 4 steps) to 76 s (242 k-points, spin-polarised, 6 steps) on 4 vCPUs (Intel Xeon), summing to 2.2 min.", "Our DFT code, r²SCAN+rVV10 single point with band energies (5 atoms, 578 k-points, bands at 150 k-points, spin-polarised): 28 s on 4 vCPUs (AMD EPYC 9R45).", "Our DFT code, r²SCAN+rVV10 single point with density of states (5 atoms, 100 k-points, 800-point k-mesh for the density of states, spin-polarised): 15 s on 4 vCPUs (Intel Xeon 6975P-C).", "Our DFT code, r²SCAN+rVV10+SOC single point with density of states (5 atoms, 100 k-points, 800-point k-mesh for the density of states): 3.7 min on 4 vCPUs (Intel Xeon).", "Together these used 45 vCPU-minutes."]}}